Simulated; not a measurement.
{"formula": "CaB6", "space_group": "Pm-3m", "property": "relaxed structure and ground state", "method": {"name": "r²SCAN+rVV10", "program": "dft", "in_general": "The crystal is relaxed with density functional theory in a plane-wave PAW code, using r²SCAN+rVV10, with spin. That is r²SCAN, a meta-GGA functional, with the nonlocal rVV10 term for dispersion forces. DFT starts from a learned potential's guess (PET-MAD or PET-OMat) where that lies near the starting structure, and from the starting structure too where the guess goes far. A few collinear magnetic orders are tried wherever a moment survives, and the relaxation keeps the starting symmetry unless such an order lowers it. All this is at 0 K, for perfectly ordered crystals, without zero-point energy, spin–orbit coupling or a Hubbard U."}, "values": {"volume_Å3_per_atom": 10.07, "density_g_per_cm3": 2.47, "formation_energy_eV_per_atom": -0.473, "cohesive_energy_eV_per_atom": 6.19, "band_gap_eV": 0.0, "magnetic_order": "none"}, "structure": {"cell": {"a": 4.131}, "sites": [["Ca", "1a", 0, 0, 0], ["B", "6f", 0.2016, 0.5, 0.5]], "relaxed_in": "r²SCAN+rVV10", "starting_structure": "a measured one from the Crystallography Open Database", "before_relaxation": {"space_group": "Pm-3m", "cell": {"a": 4.15}, "sites": [["Ca", "1a", 0, 0, 0], ["B", "6f", 0.2, 0.5, 0.5]]}}, "measured": ["Measured at an unlisted temperature: a = 4.150 Å (Zeitschrift für Physikalische Chemie, Abteilung B: Chemie der Elementarprozesse, Aufbau der Materie 19, 314, 1932; COD 1010302). Cells that old were often given in kX units, and so may be 0.2% too short. The relaxed volume is 1.4% smaller. In the measured cell, the relaxed fractional coordinates put every atom within 0.01 Å of its measured place."], "notes_on_the_results": {"notes": ["Relaxed CaB₆: space group Pm-3m, 7 atoms in the primitive cell, 10.07 Å³ per atom, 2.47 g/cm³", "Neighbours: Ca has 24 B at 3.04 Å. B has 5 B (1 at 1.67 and 4 at 1.74 Å) and 4 Ca at 3.04 Å.", "Formation energy: −0.473 eV per atom, from fcc Ca (space group Fm-3m) and α-rhombohedral B (space group R-3m).", "Magnetism: no moments survive from a start with parallel spins.", "Band gap (r²SCAN+rVV10): none, or under 0.05 eV, as the valence and conduction bands touch or nearly do. The density of states at the Fermi level, averaged over about 0.1 eV, is under 0.02 per eV per atom."]}, "run_times": {"this_calculation": ["r²SCAN+rVV10 single point, 5 runs (7 atoms): from 2 s (256 k-points, light settings) to 5 s (1,372 k-points) on 4 vCPUs, summing to 18 s.", "r²SCAN+rVV10 relaxation (7 atoms, 256 k-points, 5 steps): 12 s on 4 vCPUs (AMD EPYC).", "r²SCAN+rVV10 single point with band energies, 3 runs (7 atoms, 686 k-points): from 3 s (bands at 14 k-points) to 9 s (bands at 119 k-points) on 4 vCPUs, summing to 16 s.", "r²SCAN+rVV10 single point with band energies (7 atoms, 686 k-points, bands at 345 k-points): 4 s on 16 vCPUs (AMD EPYC).", "Together these used 4.1 vCPU-minutes."]}}